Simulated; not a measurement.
{"formula": "BiMnGeO5", "space_group": "C2/c", "property": "effective masses", "method": {"name": "r²SCAN+U without spin–orbit coupling or phonons, as the bare bands' conductivity masses, averaged over each edge's carriers at 300 K", "program": "The DFT code and BoltzTraP2 26.3.1"}, "notes": ["A carrier's mass is the harmonic mean over directions.", "The distance to the next band is the least at one k-point, among the states within 0.1 eV of the edge.", "Spin–orbit coupling on its heavy atoms can change the masses markedly.", "The moments are held in their order, which a real crystal may have lost at 300 K. Another order, even of nearly the same energy, can halve or double a heavy mass.", "Values are capped at 50 mₑ. A heavier mass is only rough, and the interpolation's noise can make it far too light.", "These masses can depend strongly on the U, and with the same U two codes differed by a quarter in one of our tests. Real carriers in such a crystal may hop as small polarons, which are left out.", "The remaining notes are on the crystal's structure and ground state.", "In our tests on oxides, the gap in r²SCAN with a U missed measured ones by 0.5 eV on average, and was about as often too wide as too narrow.", "r²SCAN+U can choose the wrong magnetic order, or give one to a crystal that really has none."], "caution": "Some of these results are doubtful; see the notes after them.", "values": {"electron_mass_mₑ": 2.3, "electron_masses_by_direction_mₑ": {"at 14° from [101]": 1.4, "at 11° from [10−1]": 1.9, "along b": "over 50"}, "electron_density_of_states_mass_mₑ": 3.7, "effective_density_of_conduction_states_at_300_K_per_cm3": 1.8e+20, "distance_to_the_next_conduction_band_of_its_spin_eV": 1.11, "hole_mass_mₑ": 7.3, "hole_masses_by_direction_mₑ": {"along b": 5.2, "at 17° from the normal to the ab plane": 6.8, "at 17° from a": 14}, "hole_density_of_states_mass_mₑ": 5.9, "effective_density_of_valence_states_at_300_K_per_cm3": 3.6e+20, "distance_to_the_next_valence_band_of_its_spin_eV": 0.0}, "structure": {"cell": {"a": 6.609, "b": 9.536, "c": 6.959, "beta": 113.32}, "sites": [["Bi", "4e", 0, 0.3063, 0.25], ["Mn", "4a", 0, 0, 0], ["Ge", "4e", 0, 0.6619, 0.25], ["O", "4e", 0, 0.0797, 0.25], ["O", "8f", 0.1079, 0.2287, 0.6084], ["O", "8f", 0.1966, 0.4447, 0.9354]], "relaxed_in": "r²SCAN+U (U = 1.7 eV on Mn)", "starting_structure": "a calculated one from the Alexandria database"}, "ground_state": {"method": "r²SCAN+U", "program": "dft", "energy_above_hull_meV_per_atom": 16, "magnetic_order": "antiferromagnetic"}, "notes_on_the_results": {"notes": ["Electrons: 1.37 mₑ at 14° from [101], 1.86 at 11° from [10−1] and 100 along b, with a harmonic mean of 2.34. Their density-of-states mass, with all bands and valleys, is 3.66 mₑ. At the edge's own wavevector, the next band of its spin lies 1.40 eV higher. Among the states within 0.1 eV of the edge, that vertical distance falls to about 1.11 eV.", "HSE06 puts a band edge in another valley, so the masses may differ from these.", "The gap of these bands, 1.77 eV, is well under HSE06's, 3.05, but HSE06 can overstate the gaps of such compounds, so either may be the nearer.", "The magnetic cell is twice as large as the crystal's primitive cell. That folds the bands, so the next band can be the same one, brought from another wavevector."], "on_the_method": {"known_error": "We have no test on magnets or on bands as narrow as its holes', whose masses depend strongly on the functional and the U, and whose real carriers often hop as small polarons."}}, "run_times": {"this_property": ["r²SCAN+U single point with band energies, 5 runs (32 atoms, 96 k-points, spin-polarised): from 45 s (bands at 50 k-points) to 2.4 min (bands at 320 k-points) on 16 vCPUs, summing to 9.1 min.", "BoltzTraP2, band interpolation and Boltzmann transport (32 atoms, 12 bands, 554 irreducible k-points): 10 s on 4 vCPUs (AMD EPYC).", "Together these used 2.4 vCPU-hours."]}}